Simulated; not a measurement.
{"formula": "RbBaAsSe4", "space_group": "P2_1/m", "property": "spin–orbit splittings at the band edges", "method": {"name": "r²SCAN with spin–orbit coupling", "program": "dft", "known_error": "In our tests on 11 semiconductors with no atom heavier than tellurium, r²SCAN's split-off energies were typically 5% under the measured ones (in Carrier and Wei, arXiv:cond-mat/0403409), while its gaps are usually too narrow, and its spin splittings have had only one test against measurement (Sakano et al., arXiv:1205.3005)."}, "notes": ["The bands, and so the gap, were made self-consistent with spin–orbit coupling, with no atom moved.", "The crystal has an inversion, which with time reversal keeps every level twofold, so no band's spins are split.", "Coordinates of k are in the reciprocal axes of the conventional cell.", "The remaining notes are on the crystal's structure and ground state.", "The gap in r²SCAN+rVV10 is typically 20 to 30% too narrow, by our tests."], "values": {"r²SCAN_gap_without_the_coupling_eV": 1.19, "r²SCAN_gap_with_the_coupling_eV": 1.19, "valence_top_at": "zone-boundary point k = (0.5, 0, 0)", "conduction_bottom_at": "zone-boundary point k = (0.5, 0, 0)", "valence_spin_splitting_meV": 0, "valence_spin_splitting_coefficient_α_eV_Å": 0, "conduction_spin_splitting_meV": 0, "conduction_spin_splitting_coefficient_α_eV_Å": 0}, "structure": {"cell": {"a": 6.973, "b": 7.145, "c": 9.614, "beta": 108.6}, "sites": [["Rb", "2e", 0.1997, 0.25, 0.4186], ["Ba", "2e", 0.2822, 0.25, 0.9608], ["As", "2e", 0.6848, 0.25, 0.7867], ["Se", "2e", 0.8448, 0.25, 0.0418], ["Se", "2e", 0.9076, 0.25, 0.6545], ["Se", "4f", 0.4763, 0.5094, 0.7361]], "relaxed_in": "r²SCAN+rVV10", "starting_structure": "a calculated one from the Alexandria database"}, "ground_state": {"method": "r²SCAN+rVV10", "program": "dft", "energy_above_hull_meV_per_atom": 0, "magnetic_order": "none"}, "notes_on_the_results": {"notes": ["Without the coupling, neither edge is a threefold level that lies clear of the other bands, so no split-off energy is given."]}, "run_times": {"this_property": ["r²SCAN single point (14 atoms, 24 k-points): 11 s on 4 vCPUs (AMD EPYC).", "r²SCAN single point (14 atoms, 90 k-points): 5 s on 16 vCPUs (AMD EPYC).", "r²SCAN single point with band energies (14 atoms, 24 k-points, bands at 76 k-points): 19 s on 16 vCPUs (Intel Xeon).", "r²SCAN single point with band energies (14 atoms, 24 k-points, bands at 17 k-points): 39 s on 4 vCPUs (Intel Xeon).", "r²SCAN+SOC single point with band energies (14 atoms, 24 k-points, with a search for the band edges over many further k-points): 29 s on 16 vCPUs (Intel Xeon).", "Together these used 17 vCPU-minutes."]}}